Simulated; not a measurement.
{"formula": "BaCu5AgP2", "space_group": "P4/mmm", "property": "electric field gradients and quadrupole couplings", "method": {"name": "r²SCAN", "program": "dft", "known_error": "In our tests on 74 crystals, 83 quadrupole couplings of various elements lay typically 10% from the measured ones, and within 25% four times in five, though small ones can be far off."}, "caution": "Some of these results are doubtful; see the notes after them.", "values": {"sites": null}, "structure": {"cell": {"a": 4.126, "c": 8.867}, "sites": [["Ba", "1a", 0, 0, 0], ["Cu", "1d", 0.5, 0.5, 0.5], ["Cu", "4i", 0, 0.5, 0.3185], ["Ag", "1b", 0, 0, 0.5], ["P", "2h", 0.5, 0.5, 0.2098]], "relaxed_in": "r²SCAN", "starting_structure": "a calculated one from the Materials Project"}, "ground_state": {"method": "r²SCAN", "program": "dft", "energy_above_hull_meV_per_atom": 17, "magnetic_order": "none"}, "notes_on_the_results": {"notes": ["The gradients are for atoms at rest. Vzz is the tensor's principal value of largest size, in 10²¹ V/m², and η its asymmetry. C_Q is the size of eQVzz/h, for ⁶³Cu, which has spin 3/2 and Q = −220 mb (Stone, IAEA, INDC(NDS)-0833, 2021). A site's number counts its element's sites in the structure's order. None is given as a value, since a gradient at Cu didn't settle.", "The gradient at Cu1 didn't settle, since its Vzz of about −0.02 changes by 0.07 on a coarser mesh of k-points.", "At Cu2, Vzz = −3.42 at right angles to c and η = 0.72, so ⁶³Cu has C_Q = 18.2 MHz and its NQR line at 9.85 MHz.", "By Löwdin's projections, Cu2's d orbitals hold 9.76 electrons, and dxy + dx²−y² − (dxz + dyz)/2 − dz² is +0.08, with z along the axis of Vzz. These counts move charge from anions to cations, so they compare only between sites with like neighbours, and to about 0.03 electron. A positive imbalance makes Vzz more positive, but uneven p orbitals, which aren't counted, often outweigh it.", "Vzz at other sites: Ba −4.87, Ag +3.13, P +4.35.", "At another element's site that isn't called unsure, a coarser mesh of k-points may change the gradient by up to a quarter, or by 0.04 × 10²¹ V/m² where it is small."]}, "run_times": {"this_property": ["r²SCAN single point with electric field gradients (9 atoms, 2,700 k-points): 19 s on 16 vCPUs (AMD EPYC).", "r²SCAN single point with electric field gradients (9 atoms, 1,210 k-points): 37 s on 4 vCPUs (AMD EPYC).", "r²SCAN single point (9 atoms, 576 k-points): 35 s on 4 vCPUs (AMD EPYC).", "Together these used 9.9 vCPU-minutes."]}}